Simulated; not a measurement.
{"material": "amorphous SiO₂/largely crystalline HfO₂ with an oxide layer of 50% Rb and 50% Zr", "family": "dipole layers between amorphous silica and largely crystalline hafnia", "design": {"dopant": "Rb", "codopant": "Zr", "share": 50}, "added_cations_1e14_per_cm2": {"Rb": 3.63, "Zr": 3.63}, "method": "Learned potentials made this structure. NEP89 quenched the two films, and PET-MAD relaxed them, and then, with every mass set to 25 u, melted the middle of the stack at 5000 K, held it at 3200 K for 4.5 ps, cooled it to 1400 K in 9 ps and then to 100 K, and relaxed it. r²SCAN at 500 eV (PAW, Γ point, dipole correction) then relaxed it for up to 12 steps, towards 0.12 eV/Å. Atoms tagged 0 stayed where the potentials put them, and those tagged 2 moved as one body. The undoped stacks' and crystalline oxides' values were calculated beforehand in the DFT code, with the same PAW files. A threshold shift is the vacuum step of a blank, which is the same stack with a layer of HfO₂, less this stack's.", "check_against_measurements": "This method missed its check: for six elements, differences between mean shifts were 0.32 V off, where 0.25 was allowed and predicting no change gives 0.44. That supports a large change's direction, and not its size. The other quantities are unchecked. No measured shift was compared for Rb. No measured shift was compared for Zr.", "limits": "There is no silicon channel, gate metal or fixed charge, and the layer was put at the interface by hand. The potentials have no explicit long-range electrostatics. PET-MAD's energies favour large dipoles more than r²SCAN's do, so it probably exaggerates differences between layers. The slab's free faces can set its gap. The melt's height is fixed by an assumed volume for each oxide, which the added thickness mostly repeats.", "note": "This is one small glass. Its step scatters from glass to glass by 0.6 to 1.2 V, depending on the layer, so only the mean of many is a prediction. A state's shares are as the DFT code divides it among the atoms, and another division would give other shares.", "zero_of_the_shifts": "The blank only adds HfO₂ to HfO₂, which should shift nothing, yet its vacuum step lies 0.26 ± 0.05 V from that of the stack with no layer, for an unknown cause. So the zero of these shifts is unsure by about that much, and those from the blank were mostly more negative than the measured ones.", "threshold_shift_of_all_cells_V": {"mean": -1.13, "standard_error": 0.084, "cells": 127, "mean_from_the_stack_with_no_layer": -0.869}, "r2SCAN": {"vacuum_step_hafnia_less_silica_eV": -0.496, "slab_gap_eV": 4.032, "highest_filled_state_shares": {"Si": 0.06, "O": 0.93, "Hf": 0.0, "Zr": 0.0, "Rb": 0.01}, "lowest_empty_state_shares": {"Si": 0.0, "O": 0.39, "Hf": 0.61, "Zr": 0.0, "Rb": 0.0}, "threshold_shift_V": -0.125, "largest_force_left_eV_per_angstrom": 0.087, "dopants": {"Rb": {"effective_coordination_number": 6.61, "oxygen_bond_angstrom": 2.962, "share_of_its_oxygens_on_Si": 0.67, "share_of_its_oxygens_on_Hf": 0.26}, "Zr": {"effective_coordination_number": 4.7, "oxygen_bond_angstrom": 2.044, "share_of_its_oxygens_on_Si": 0.44, "share_of_its_oxygens_on_Hf": 0.44}}, "Si_O_Si_bridges": 44, "oxygens_on_one_Si": 8, "O_O_bonds": 0}, "structure_from_the_learned_potentials": {"cell_angstrom": [10.5, 10.5, 30.0], "elements": "Si O O Si Si O O O O Si O O O Si O Si O Si O O O O Si O Si Si Si Si O O Si O O O Si Si Si Si O O O O Si O O O Si O O O O O O O O Si O O O O O O O O O Si O Si O Si O Si O O O Hf O O Hf O Hf Hf Hf O O Hf Hf O Hf O O O Hf O Hf O O O O O Hf Hf O O Hf O Hf O O O O O O Hf Hf O O Hf O O O O O Hf O Hf O O O Hf O Hf O O O Hf Hf O O Hf O O O O Zr Zr O Zr O O O Rb O O Rb Rb Zr O Rb O O O", "tags": "011110101110101011011100011100110011010010000101001111111101111000100001212211212121211222211211112122212211112111122122121122222212211212112121111111111111111111", "positions_angstrom": [[6.169, 8.598, 8.805], [0.056, 0.947, 14.253], [9.722, 3.225, 9.838], [10.216, 9.908, 11.141], [7.855, 6.024, 12.126], [3.147, 6.063, 7.046], [3.727, 5.572, 10.686], [7.966, 6.501, 6.303], [5.578, 8.263, 10.314], [7.932, 10.285, 12.997], [10.482, 2.69, 12.18], [3.481, 0.656, 8.466], [3.967, 5.492, 13.294], [1.668, 5.991, 7.736], [6.646, 10.085, 11.978], [1.436, 3.488, 6.437], [1.218, 10.102, 11.728], [2.703, 10.366, 12.359], [7.749, 8.847, 8.997], [1.374, 4.912, 13.976], [4.998, 1.326, 10.449], [1.987, 6.802, 12.126], [9.06, 3.06, 6.783], [9.16, 4.525, 7.427], [2.323, 1.757, 8.654], [10.214, 3.966, 11.217], [4.701, 5.086, 11.907], [2.14, 5.991, 10.706], [2.502, 4.258, 5.424], [5.231, 5.897, 5.646], [8.812, 7.853, 9.722], [8.91, 4.811, 11.655], [0.892, 1.212, 9.175], [1.892, 6.64, 9.216], [5.34, 9.095, 11.723], [9.714, 2.135, 13.517], [6.396, 6.218, 6.79], [4.515, 9.32, 14.5], [6.425, 4.864, 7.727], [9.197, 1.808, 7.816], [8.049, 6.404, 13.611], [5.918, 7.503, 7.646], [6.14, 3.351, 7.15], [2.119, 2.193, 7.101], [5.834, 2.175, 8.22], [2.911, 2.755, 9.818], [3.899, 4.96, 6.074], [5.128, 8.436, 13.204], [10.445, 3.09, 5.842], [4.702, 3.563, 6.401], [4.44, 8.391, 15.829], [3.847, 9.7, 11.414], [1.049, 4.792, 10.873], [2.961, 1.482, 12.209], [6.281, 5.434, 11.804], [3.81, 2.268, 11.099], [4.634, 3.452, 11.803], [9.356, 0.625, 10.378], [7.493, 2.953, 6.268], [3.751, 8.887, 18.815], [8.116, 7.174, 10.996], [10.169, 8.656, 10.115], [9.587, 3.427, 14.451], [9.209, 6.753, 8.634], [0.376, 6.528, 6.816], [5.028, 0.92, 8.884], [9.244, 9.545, 12.369], [9.854, 1.72, 9.299], [5.696, 10.062, 8.384], [9.309, 6.097, 7.186], [1.32, 4.409, 7.797], [2.422, 6.064, 13.569], [7.264, 10.234, 22.758], [5.405, 8.881, 20.939], [2.01, 2.498, 24.524], [5.514, 3.87, 23.048], [7.204, 3.815, 18.794], [0.338, 6.17, 18.839], [3.766, 6.453, 24.151], [2.033, 8.849, 20.863], [2.014, 3.868, 23.051], [5.307, 10.194, 19.253], [9.013, 9.12, 23.051], [5.68, 1.273, 20.442], [5.517, 5.308, 24.575], [7.22, 2.629, 20.429], [0.298, 7.412, 20.455], [7.262, 7.708, 22.567], [0.266, 6.455, 24.151], [0.261, 7.707, 22.567], [9.014, 7.749, 24.524], [5.158, 5.462, 16.81], [1.939, 9.968, 18.859], [5.516, 0.058, 24.574], [1.963, 4.936, 18.981], [3.585, 6.37, 18.642], [8.973, 6.402, 20.491], [0.256, 8.736, 18.923], [2.011, 7.748, 24.526], [1.411, 10.435, 17.023], [2.013, 9.119, 23.052], [7.266, 6.454, 24.15], [3.759, 7.707, 22.568], [8.963, 3.678, 20.948], [0.264, 1.205, 24.149], [0.264, 10.232, 22.761], [0.062, 2.457, 20.419], [5.476, 6.413, 20.407], [3.392, 0.884, 19.347], [7.279, 6.363, 18.631], [0.26, 2.456, 22.565], [3.851, 3.778, 18.876], [9.399, 5.214, 16.777], [9.018, 5.169, 18.733], [7.242, 7.547, 20.371], [9.014, 0.058, 24.574], [3.757, 2.456, 22.565], [5.554, 5.147, 18.784], [0.266, 4.984, 22.761], [2.015, 0.057, 24.575], [0.534, 0.696, 19.657], [5.511, 2.499, 24.52], [2.069, 6.226, 20.652], [3.704, 7.531, 20.42], [2.017, 5.306, 24.576], [3.764, 1.205, 24.149], [9.011, 2.499, 24.52], [3.764, 4.983, 22.761], [5.512, 7.749, 24.523], [9.014, 3.87, 23.049], [5.506, 3.766, 20.913], [7.265, 1.206, 24.147], [3.763, 10.232, 22.761], [9.065, 8.882, 20.938], [2.053, 5.201, 16.91], [5.513, 9.12, 23.05], [3.9, 2.501, 20.414], [7.259, 2.459, 22.564], [8.308, 1.723, 16.003], [9.151, 10.003, 19.207], [9.015, 5.308, 24.574], [7.212, 9.191, 19.141], [7.265, 4.985, 22.759], [1.99, 3.348, 20.783], [7.16, 0.21, 16.117], [10.334, 0.999, 16.23], [8.664, 1.325, 19.925], [0.398, 4.39, 15.72], [3.037, 9.89, 13.882], [7.852, 9.689, 14.472], [2.504, 7.021, 14.84], [9.974, 7.904, 14.805], [8.983, 10.101, 17.201], [5.399, 0.123, 14.883], [7.136, 4.381, 15.208], [7.17, 2.776, 10.894], [3.63, 6.657, 16.544], [8.282, 1.419, 13.035], [3.571, 1.864, 16.291], [0.166, 3.697, 18.907], [5.878, 0.577, 17.621], [0.86, 2.651, 16.496]]}, "structure_after_r2SCAN": {"cell_angstrom": [10.5, 10.5, 30.0], "elements": "Si O O Si Si O O O O Si O O O Si O Si O Si O O O O Si O Si Si Si Si O O Si O O O Si Si Si Si O O O O Si O O O Si O O O O O O O O Si O O O O O O O O O Si O Si O Si O Si O O O Hf O O Hf O Hf Hf Hf O O Hf Hf O Hf O O O Hf O Hf O O O O O Hf Hf O O Hf O Hf O O O O O O Hf Hf O O Hf O O O O O Hf O Hf O O O Hf O Hf O O O Hf Hf O O Hf O O O O Zr Zr O Zr O O O Rb O O Rb Rb Zr O Rb O O O", "tags": "011110101110101011011100011100110011010010000101001111111101111000100001212211212121211222211211112122212211112111122122121122222212211212112121111111111111111111", "positions_angstrom": [[6.169, 8.598, 8.805], [-0.383, 1.145, 14.315], [9.712, 3.227, 9.83], [10.037, 9.922, 11.163], [7.817, 6.051, 12.164], [3.147, 6.063, 7.046], [3.702, 5.6, 10.721], [7.966, 6.501, 6.303], [5.484, 8.261, 10.267], [7.693, 10.421, 12.926], [10.355, 2.755, 12.216], [3.481, 0.656, 8.466], [3.718, 5.488, 13.323], [1.668, 5.991, 7.736], [6.459, 10.103, 11.887], [1.436, 3.488, 6.437], [1.036, 10.188, 11.679], [2.536, 10.392, 12.23], [7.749, 8.847, 8.997], [1.073, 5.029, 13.928], [4.981, 1.369, 10.444], [1.86, 6.852, 12.044], [9.06, 3.06, 6.783], [9.16, 4.525, 7.427], [2.323, 1.757, 8.654], [10.166, 4.002, 11.205], [4.593, 5.113, 12.002], [2.105, 5.988, 10.692], [2.502, 4.258, 5.424], [5.231, 5.897, 5.646], [8.752, 7.814, 9.741], [8.855, 4.87, 11.584], [0.892, 1.212, 9.175], [1.892, 6.64, 9.216], [5.17, 9.111, 11.649], [9.374, 2.295, 13.441], [6.396, 6.218, 6.79], [4.228, 9.396, 14.363], [6.425, 4.864, 7.727], [9.197, 1.808, 7.816], [8.15, 6.474, 13.617], [5.918, 7.503, 7.646], [6.14, 3.351, 7.15], [2.119, 2.193, 7.101], [5.834, 2.175, 8.22], [2.922, 2.796, 9.773], [3.899, 4.96, 6.074], [4.904, 8.466, 13.131], [10.445, 3.09, 5.842], [4.702, 3.563, 6.401], [4.151, 8.582, 15.754], [3.682, 9.715, 11.289], [1.042, 4.76, 10.851], [2.86, 1.499, 12.122], [6.188, 5.47, 12.008], [3.781, 2.3, 11.082], [4.558, 3.476, 11.856], [9.27, 0.62, 10.311], [7.493, 2.953, 6.268], [3.0, 9.221, 18.6], [7.951, 7.139, 10.952], [10.072, 8.608, 10.222], [9.107, 3.615, 14.302], [9.209, 6.753, 8.634], [0.376, 6.528, 6.816], [5.028, 0.92, 8.884], [9.038, 9.65, 12.389], [9.854, 1.72, 9.299], [5.696, 10.062, 8.384], [9.309, 6.097, 7.186], [1.32, 4.409, 7.797], [2.167, 6.131, 13.516], [6.486, 10.655, 22.606], [4.621, 9.315, 20.764], [1.232, 2.92, 24.372], [4.736, 4.291, 22.896], [6.488, 4.172, 18.653], [-0.417, 6.56, 18.713], [2.988, 6.875, 23.999], [1.288, 9.267, 20.71], [1.236, 4.29, 22.898], [4.555, 10.575, 19.032], [8.235, 9.541, 22.899], [4.94, 1.68, 20.19], [4.738, 5.729, 24.422], [6.476, 3.013, 20.29], [-0.457, 7.794, 20.323], [6.484, 8.129, 22.415], [-0.512, 6.876, 23.999], [-0.517, 8.128, 22.414], [8.236, 8.171, 24.372], [4.463, 5.704, 16.757], [1.203, 10.332, 18.726], [4.738, 0.48, 24.422], [1.214, 5.322, 18.857], [2.922, 6.683, 18.595], [8.216, 6.811, 20.349], [-0.496, 9.127, 18.81], [1.233, 8.17, 24.374], [0.757, 10.731, 16.859], [1.235, 9.54, 22.9], [6.488, 6.876, 23.998], [2.98, 8.128, 22.416], [8.206, 4.098, 20.794], [-0.514, 1.627, 23.996], [-0.514, 10.654, 22.608], [-0.703, 2.853, 20.277], [4.745, 6.814, 20.352], [2.643, 1.214, 19.239], [6.505, 6.727, 18.521], [-0.518, 2.878, 22.412], [3.07, 4.118, 18.738], [8.746, 5.508, 16.653], [8.281, 5.548, 18.598], [6.489, 7.948, 20.224], [8.236, 0.479, 24.422], [2.979, 2.878, 22.413], [4.814, 5.472, 18.773], [-0.512, 5.405, 22.609], [1.236, 0.478, 24.423], [-0.232, 1.146, 19.358], [4.733, 2.921, 24.368], [1.313, 6.632, 20.517], [2.97, 7.929, 20.287], [1.239, 5.728, 24.424], [2.986, 1.627, 23.997], [8.233, 2.921, 24.368], [2.986, 5.404, 22.609], [4.734, 8.171, 24.37], [8.236, 4.292, 22.896], [4.743, 4.168, 20.731], [6.487, 1.628, 23.995], [2.985, 10.654, 22.609], [8.294, 9.282, 20.806], [1.317, 5.679, 16.814], [4.735, 9.542, 22.898], [3.131, 2.862, 20.255], [6.481, 2.88, 22.412], [7.656, 2.054, 15.863], [8.415, 10.405, 19.117], [8.237, 5.73, 24.422], [6.471, 9.588, 18.982], [6.487, 5.407, 22.606], [1.223, 3.739, 20.639], [6.585, 0.488, 15.992], [9.705, 1.409, 16.233], [7.93, 1.707, 19.873], [-0.205, 4.743, 15.583], [2.746, 9.877, 13.744], [7.516, 9.946, 14.431], [2.193, 7.212, 14.68], [9.661, 8.307, 15.067], [8.341, 10.478, 17.123], [5.007, 0.291, 14.609], [6.542, 4.714, 15.146], [7.066, 3.026, 10.68], [3.07, 7.006, 16.514], [8.02, 1.552, 12.821], [2.899, 2.033, 15.734], [-0.597, 4.089, 18.783], [5.138, 0.883, 17.361], [0.266, 3.061, 16.458]]}, "run_times": ["melt and quench of 2 cells with the learned potential PET-MAD, 64 runs (162 atoms): 2,123 to 4,220 s each on 4 vCPUs (AMD EPYC, Intel Xeon).", "r²SCAN relaxation, 127 runs (162 atoms): 100 to 1,238 s each on 16 vCPUs (AMD EPYC, Intel Xeon).", "HSE06 single point, 4 runs (162 atoms): 411 to 592 s each on 16 vCPUs (AMD EPYC)."]}